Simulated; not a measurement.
{"formula": "NbIr7", "space_group": "Fm-3m", "property": "electric field gradients and quadrupole couplings", "method": {"name": "r²SCAN", "program": "dft", "known_error": "These runs use's own PAW data, which differ from the ground state's."}, "notes": ["The gradients are for atoms at rest. Vzz is the tensor's principal value of largest size. A coupling is the size of eQVzz/h, for the isotope's tabulated quadrupole moment Q (Stone, IAEA, INDC(NDS)-0833, 2021). A site's number counts its element's sites in the structure's order.", "Spin–orbit coupling is left out, which can move the gradients at and beside Ir. In our tests it moved some heavy elements' by next to nothing, and Bi's in Bi₂Se₃ by over half."], "caution": "Some of these results are doubtful; see the notes after them.", "values": {"sites": {"Nb": {"Vzz_1e21_V_per_m2": 0.0}, "Ir1": {"Vzz_1e21_V_per_m2": 0.0}, "Ir2": {"Vzz_1e21_V_per_m2": 3.5, "asymmetry": 0.63, "Vzz_axis": "along ⟨110⟩ (towards a neighbouring Ir)", "isotope": "191Ir", "quadrupole_coupling_size_MHz": 69.1, "highest_NQR_line_MHz": 36.8}}}, "structure": {"cell": {"a": 7.746}, "sites": [["Nb", "4a", 0, 0, 0], ["Ir", "4b", 0.5, 0.5, 0.5], ["Ir", "24d", 0, 0.25, 0.25]], "relaxed_in": "r²SCAN", "starting_structure": "a calculated one from the Alexandria database"}, "ground_state": {"method": "r²SCAN", "program": "dft", "energy_above_hull_meV_per_atom": 43, "magnetic_order": "none"}, "notes_on_the_results": {"notes": ["At Ir2, a coarser mesh of k-points changes the gradient by 8%.", "By Löwdin's projections in the DFT code, Ir2's d orbitals hold 7.88 electrons, and dxy + dx²−y² − (dxz + dyz)/2 − dz² is +0.05, with z along the axis of Vzz. These counts move charge from anions to cations, so they compare only between sites with like neighbours, and to about 0.03 electron. A positive imbalance makes Vzz more positive, but uneven p orbitals, which aren't counted, often outweigh it.", "The gradient at Ir2 is less sure than the known error says."]}, "run_times": {"this_property": ["r²SCAN single point with electric field gradients (8 atoms, 15×15×15 k-mesh): 31 s on 4 vCPUs (Intel Xeon).", "r²SCAN single point with electric field gradients on a coarser k-mesh as a check (8 atoms, 12×12×12 k-mesh): 14 s on 4 vCPUs (Intel Xeon).", "r²SCAN single point (8 atoms, 9×9×9 k-mesh): 4 s on 4 vCPUs (AMD EPYC).", "Together these used 3.3 vCPU-minutes."]}}